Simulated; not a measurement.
{"formula": "LiPbMnCl6", "space_group": "P-31c", "property": "magnetic ground state among collinear orders", "method": {"name": "r²SCAN+U (U = 1.7 eV on Mn)", "program": "dft", "known_error": "On oxides and halides with a U in our tests, it told rightly whether a magnet has a net moment or is an antiferromagnet in 158 of 184, missed measured ordered moments by 0.3 μB on average, and gave an order to 10 of 11 that really have none. Its competing phases and elements may have used any of our builds. Put on one zero, their energies agreed within 0.13 meV per atom in nine of ten, but about one magnetic run in fifty ended in another state."}, "notes": ["The moments are spins alone, and a site's is that within a sphere whose radius is about 0.4 of its atom's shortest bond.", "The values with spin–orbit coupling rest on a further run, with no atom moved and the spins started along c. All the others leave it out.", "The polarisation is averaged over about 0.1 eV."], "caution": "Some of these results are doubtful; see the notes after them.", "structure": {"cell": {"a": 6.433, "c": 12.224}, "sites": [["Li", "2c", "1/3", "2/3", 0.25], ["Pb", "2b", 0, 0, 0], ["Mn", "2d", "2/3", "1/3", 0.25], ["Cl", "12i", 0.0137, 0.3682, 0.6361]], "relaxed_in": "r²SCAN+U (U = 1.7 eV on Mn)", "starting_structure": "a calculated one from the Alexandria database"}, "values": {"magnetic_order": "ferromagnetic", "kind_of_order_is_decided_in_this_method": true, "net_moment_μB_per_formula_unit": 4.0, "magnetisation_T": 0.21, "site_moments_μB": {"Pb": -0.03, "Mn": 4.07, "Cl": -0.05}, "spin_polarisation_at_fermi_level_percent": 100, "whole_band_gap_of_the_insulating_spin_eV": 3.7, "with_spin_orbit": {"sizes_of_spin_moments_μB": {"Mn": 4.07}, "net_spin_moment_μB_per_formula_unit": 4.0}, "without_it_on_the_same_k_points": {"sizes_of_spin_moments_μB": {"Mn": 4.07}, "net_spin_moment_μB_per_formula_unit": 4.0}, "list_of_orders": [{"order": "parallel spins", "energy_meV_per_magnetic_atom": 0}, {"order": "spins opposed in none of the Mn–Mn pairs at 6.43 Å and half at 7.15 Å", "energy_meV_per_magnetic_atom": 18.6}, {"order": "spins opposed in 2/3 of the Mn–Mn pairs at 6.43 Å and 2/3 at 7.15 Å", "energy_meV_per_magnetic_atom": 22}, {"order": "spins opposed in none of the Mn–Mn pairs at 6.43 Å and all at 7.15 Å", "energy_meV_per_magnetic_atom": 32}]}, "ground_state": {"method": "r²SCAN+U", "program": "dft", "energy_above_hull_meV_per_atom": 43}, "notes_on_the_results": {"notes": ["By their coarse meshes of k-points, the list's energies can be several meV off.", "This is the lowest state found from eight collinear starts. The list's distances and energies, per Mn, are from rougher runs with fewer k-points, on the structure relaxed from parallel spins. With the full k-points, and relaxed only where that promised a gain, the best other state lies 17.5 meV per Mn higher. The list leaves out further states, from +35 up.", "The Mn ions lie on a symmetry axis and, by a rough count from the net moment, may have their d level partly filled. Uniform strains that split it led to no clearly lower state, but no run started from a Jahn–Teller distortion that alternates from ion to ion. So r²SCAN+U could have missed a gap that needs such a distortion, or an order of the orbitals or charges.", "The electrons with a U may settle in several states, and this is the lowest that a search found in this cell.", "It is a half-metal, with its gap in the minority spin.", "The crystal comes out as a metal with its U, which suits insulators: a U favours moments, and an order of charges or orbitals that would open a gap can be missed."]}}